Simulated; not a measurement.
{"material": "amorphous Sn₀.₉Zr₀.₁O₂ on monolayer MoSe₂", "family": "amorphous insulators on monolayer channels", "design": {"channel": "MoSe2", "host": "Sn", "guest": "Zr", "share": 0.1, "nitrogen": 0}, "what": "one periodic stack of amorphous Sn₀.₉Zr₀.₁O₂ and monolayer MoSe₂, with two interfaces", "formula": "Mo12Sn39Zr4H8O90Se24", "method": "A stack is periodic, with one perfect trigonal prismatic sheet of 12 formula units between the two faces of a film of the insulator. The film was melted and quenched alone by the learned potential PET-MAD, with every mass set to 25 u, and four hydrogens on each face, which extra anions balance (two H₂O in an oxide). Restraints kept it within 21 Å, the anions apart, and each hydrogen on an anion near its face. That potential, with D3's dispersion, laid the sheet on the film and set the stack's height. Then r²SCAN+rVV10 relaxed its atoms for up to about eight steps at Γ, and r²SCAN at one other k-point lined up the sheet and the film's middle by the potentials at their atoms. The insulator's edges are medians over 6 cells of the glass alone, which PET-MAD quenched and r²SCAN relaxed. They are from PBE0 with 1/ε∞ of exact exchange, in one snapshot of PET-MAD's zero-point and 300 K vibrations. The sheet is cut from the 2H crystal, as r²SCAN+rVV10 relaxes that. Its edges are the free sheet's in HSE06, each moved as spin–orbit coupling moves r²SCAN's. The code is our DFT code, but for the crystal, the spin–orbit shifts and the glass's ε∞, which are VASP's.", "check_against_measurements": {"summary": "This method failed its check, against 20 barriers for holes by photoemission on MoS₂ and WS₂ of one or more layers. A change of insulator was 1.31 eV off (root mean square), where 0.5 was allowed and predicting no change gives 1.28. The values were 1.0 eV off, and the worst, one each of TiO₂ and ZnO, 2.5 eV. Three changes of channel on silica were 0.95 eV off, against 0.57. Six conduction edges by internal photoemission were from 0.4 eV too low to 1.4 eV too high. These figures are from before hydrogen was tethered to the anions in the melt. The channel's gap, which the barrier for electrons subtracts, is unchecked, as are the density, the permittivity and the bonds.", "properties": {}}, "caveats": ["The barriers rest on the dipoles of the film's faces, which the potential and the assumed amount of hydrogen set, and the standard errors leave that out. The potential feels no long-range field, and nothing keeps a film unpolarised. So a stack's barriers are for the film's middle, between faces whose own can differ by 2 eV. An insulator that is grown on a sheet may meet it quite differently, and its screening of the sheet's gap isn't included.", "A stack has a gap if r²SCAN gives it over 0.3 eV at its one k-point. The others are averaged in, and the mean is unsound if they are the majority.", "By our own rule, a cell is partly crystallised if its cations' strongest Bragg peak is over half a perfect crystal's. Glassy ones have 0.15 to 0.4 of it, and some lie between.", "The hybrid's gaps of these glasses can miss those of real films by about 2 eV either way. Silica's is 9.9 eV against a measured 8.9 (Afanas'ev and Stesmans, 2000).", "The quick quench leaves defects in some films, such as molecules of water, or silicon with under four anions."], "this_stack": {"electron_barrier_ev": -1.471, "hole_barrier_ev": 3.158, "r2scan_gap_at_one_k_point_ev": 0.374}, "mean_of_all_stacks": {"electron_barrier_ev": -1.547, "hole_barrier_ev": 3.233, "percent_with_a_gap": 62.5}, "partly_crystallised": false, "strongest_bragg_peak_of_the_cations": 0.227, "closest_pair_across_without_hydrogen": {"atoms": "Se–O", "angstrom": 3.0}, "hydrogens_on_no_anion": 0, "quench_ps": 15.0, "structure_from_learned_potential": {"lattice_angstrom": [[11.46, 0.0, 0.0], [-5.73, 9.924, 0.0], [0.0, 0.0, 26.138]], "sites_fractional": [["Mo", 0.1762, 0.6653, 0.0591], ["Se", 0.8425, 0.3329, 0.9951], ["Se", 0.8433, 0.3333, 0.1217], ["Mo", 0.3431, 0.9997, 0.059], ["Se", 0.0103, 0.6664, 0.9953], ["Se", 0.0102, 0.6671, 0.1222], ["Mo", 0.1763, 0.1663, 0.0578], ["Se", 0.843, 0.833, 0.9955], ["Se", 0.8438, 0.8335, 0.1224], ["Mo", 0.343, 0.4987, 0.0584], ["Se", 0.0092, 0.1661, 0.9947], ["Se", 0.011, 0.1675, 0.1216], ["Mo", 0.5102, 0.8322, 0.0595], ["Se", 0.1766, 0.4998, 0.9948], ["Se", 0.1765, 0.4987, 0.1219], ["Mo", 0.5098, 0.3322, 0.0586], ["Se", 0.1771, 0.9989, 0.9947], ["Se", 0.1762, 0.0012, 0.1214], ["Mo", 0.6763, 0.6658, 0.0592], ["Se", 0.3441, 0.333, 0.9947], ["Se", 0.3423, 0.3318, 0.1214], ["Mo", 0.8442, 0.0005, 0.0592], ["Se", 0.5101, 0.6653, 0.9961], ["Se", 0.5085, 0.6647, 0.1223], ["Mo", 0.676, 0.1671, 0.0593], ["Se", 0.3427, 0.8319, 0.9966], ["Se", 0.3431, 0.8327, 0.1224], ["Mo", 0.8433, 0.4998, 0.0586], ["Se", 0.5093, 0.1655, 0.9953], ["Se", 0.5086, 0.1659, 0.1227], ["Mo", 0.0102, 0.8334, 0.0587], ["Se", 0.6763, 0.4999, 0.9954], ["Se", 0.6762, 0.4987, 0.1221], ["Mo", 0.0097, 0.333, 0.0583], ["Se", 0.6781, 0.0016, 0.9971], ["Se", 0.6766, 0.0002, 0.1226], ["O", 0.9158, 0.9403, 0.5629], ["Sn", 0.3361, 0.0282, 0.7469], ["O", 0.3565, 0.9332, 0.883], ["O", 0.5409, 0.0721, 0.3675], ["Sn", 0.6456, 0.7584, 0.3084], ["O", 0.1335, 0.0602, 0.7317], ["Zr", 0.2213, 0.4394, 0.8174], ["Zr", 0.9727, 0.9338, 0.3777], ["O", 0.0092, 0.7844, 0.3301], ["O", 0.8458, 0.3685, 0.7357], ["O", 0.9731, 0.2083, 0.5021], ["O", 0.0194, 0.9479, 0.4586], ["O", 0.1024, 0.8003, 0.5369], ["O", 0.2569, 0.6608, 0.3813], ["Sn", 0.883, 0.3925, 0.4028], ["Sn", 0.1639, 0.2125, 0.3001], ["Sn", 0.7983, 0.2125, 0.5254], ["O", 0.6108, 0.3884, 0.7596], ["Sn", 0.432, 0.4704, 0.5711], ["O", 0.6283, 0.5509, 0.5952], ["O", 0.8462, 0.5066, 0.4507], ["O", 0.1409, 0.5432, 0.7618], ["O", 0.8598, 0.1489, 0.7753], ["O", 0.0121, 0.1701, 0.2522], ["Sn", 0.9212, 0.2458, 0.7055], ["Sn", 0.7852, 0.75, 0.5838], ["Sn", 0.6434, 0.2799, 0.7081], ["O", 0.229, 0.0824, 0.2895], ["O", 0.6211, 0.2031, 0.5442], ["O", 0.2178, 0.8908, 0.2186], ["Sn", 0.8313, 0.6144, 0.3416], ["O", 0.6287, 0.8861, 0.7131], ["Sn", 0.6771, 0.4024, 0.57], ["O", 0.7509, 0.2207, 0.2506], ["O", 0.7097, 0.3996, 0.3535], ["O", 0.9549, 0.7863, 0.6354], ["O", 0.5091, 0.5875, 0.505], ["O", 0.0632, 0.4163, 0.4171], ["O", 0.8804, 0.5777, 0.8371], ["O", 0.9705, 0.55, 0.3507], ["Sn", 0.1374, 0.3894, 0.4839], ["Sn", 0.1881, 0.7104, 0.7157], ["O", 0.4952, 0.229, 0.2994], ["O", 0.543, 0.1127, 0.7608], ["O", 0.6983, 0.3721, 0.6426], ["O", 0.4504, 0.66, 0.3351], ["Sn", 0.3673, 0.7482, 0.6102], ["Sn", 0.9449, 0.2923, 0.274], ["O", 0.0942, 0.7289, 0.4452], ["Sn", 0.5554, 0.7896, 0.5067], ["O", 0.7159, 0.1433, 0.6894], ["Sn", 0.6592, 0.2143, 0.3148], ["O", 0.7325, 0.7878, 0.4863], ["O", 0.4278, 0.1795, 0.6938], ["O", 0.2735, 0.4025, 0.4274], ["O", 0.9937, 0.8978, 0.8378], ["O", 0.5407, 0.4905, 0.4115], ["O", 0.6539, 0.5753, 0.3083], ["Sn", 0.6945, 0.0327, 0.414], ["O", 0.1189, 0.5301, 0.519], ["O", 0.0871, 0.3806, 0.6735], ["O", 0.6183, 0.7763, 0.2353], ["O", 0.408, 0.4703, 0.8366], ["O", 0.2894, 0.3991, 0.7496], ["O", 0.3292, 0.3535, 0.6377], ["O", 0.5086, 0.9281, 0.6298], ["O", 0.3701, 0.9652, 0.4773], ["O", 0.1283, 0.2366, 0.8354], ["O", 0.136, 0.0403, 0.6274], ["O", 0.3309, 0.0214, 0.592], ["Sn", 0.3926, 0.3339, 0.4592], ["Sn", 0.501, 0.4683, 0.7748], ["O", 0.5266, 0.8504, 0.4319], ["O", 0.7647, 0.8233, 0.6533], ["O", 0.1235, 0.376, 0.3134], ["Sn", 0.1449, 0.8614, 0.6109], ["O", 0.6359, 0.8111, 0.5779], ["Sn", 0.9582, 0.4984, 0.7902], ["Sn", 0.2889, 0.4783, 0.6813], ["Sn", 0.5179, 0.3925, 0.3445], ["O", 0.2781, 0.3564, 0.5212], ["Sn", 0.2635, 0.4907, 0.3628], ["O", 0.8119, 0.7015, 0.4038], ["O", 0.6842, 0.6551, 0.7881], ["Sn", 0.6632, 0.032, 0.7617], ["O", 0.2759, 0.6179, 0.8528], ["O", 0.8369, 0.8571, 0.3207], ["O", 0.3099, 0.8731, 0.3281], ["O", 0.0, 0.379, 0.8362], ["Sn", 0.3276, 0.1802, 0.6331], ["O", 0.6352, 0.9224, 0.3396], ["Sn", 0.4403, 0.8249, 0.3622], ["O", 0.2954, 0.0858, 0.8124], ["O", 0.3337, 0.6752, 0.6894], ["O", 0.3545, 0.5674, 0.6088], ["O", 0.8541, 0.4113, 0.5453], ["Sn", 0.9821, 0.9567, 0.6789], ["Zr", 0.7006, 0.9752, 0.6329], ["Sn", 0.676, 0.7451, 0.7214], ["O", 0.1868, 0.9475, 0.3922], ["O", 0.7088, 0.0081, 0.4964], ["O", 0.8239, 0.6246, 0.5332], ["O", 0.8022, 0.1347, 0.5907], ["Sn", 0.8886, 0.9918, 0.4941], ["O", 0.3886, 0.7705, 0.5351], ["O", 0.5112, 0.5698, 0.7079], ["Sn", 0.4319, 0.1107, 0.5279], ["Zr", 0.6981, 0.5984, 0.4652], ["Sn", 0.8934, 0.7307, 0.7966], ["O", 0.0164, 0.4608, 0.2338], ["O", 0.4547, 0.2849, 0.5755], ["O", 0.5765, 0.8987, 0.8169], ["O", 0.8395, 0.2503, 0.3459], ["O", 0.083, 0.1242, 0.3644], ["O", 0.5214, 0.829, 0.9055], ["O", 0.8771, 0.8429, 0.7398], ["O", 0.2942, 0.1424, 0.4908], ["O", 0.0063, 0.6736, 0.7483], ["Sn", 0.1792, 0.9247, 0.4718], ["Sn", 0.9895, 0.5972, 0.5079], ["Sn", 0.1318, 0.7386, 0.37], ["O", 0.5778, 0.3983, 0.4966], ["O", 0.1764, 0.7077, 0.6278], ["O", 0.9033, 0.0757, 0.6746], ["O", 0.2244, 0.8966, 0.6903], ["Sn", 0.3826, 0.8086, 0.8388], ["O", 0.4028, 0.2328, 0.3929], ["O", 0.3084, 0.8433, 0.7732], ["Sn", 0.1169, 0.0758, 0.807], ["O", 0.7614, 0.2215, 0.4446], ["O", 0.849, 0.0001, 0.4169], ["O", 0.3456, 0.3845, 0.3206], ["Sn", 0.3431, 0.0697, 0.3454], ["H", 0.7028, 0.8468, 0.2219], ["H", 0.2134, 0.9589, 0.2398], ["H", 0.2294, 0.8347, 0.2431], ["H", 0.9455, 0.4506, 0.2112], ["H", 0.9442, 0.2841, 0.826], ["H", 0.5931, 0.8694, 0.8789], ["H", 0.3311, 0.9886, 0.8625], ["H", 0.5224, 0.906, 0.9213]]}, "structure_after_r2scan": {"lattice_angstrom": [[11.46, 0.0, 0.0], [-5.73, 9.924, 0.0], [0.0, 0.0, 26.138]], "sites_fractional": [["Mo", 0.1325, 0.6065, 0.063], ["Se", 0.7982, 0.2736, 0.9997], ["Se", 0.8009, 0.2748, 0.1268], ["Mo", 0.2992, 0.9397, 0.0635], ["Se", 0.966, 0.6065, 0.9992], ["Se", 0.967, 0.6088, 0.1263], ["Mo", 0.1322, 0.1069, 0.0625], ["Se", 0.7982, 0.7728, 0.9992], ["Se", 0.8003, 0.7735, 0.1265], ["Mo", 0.2982, 0.4388, 0.063], ["Se", 0.9657, 0.1064, 0.9989], ["Se", 0.9661, 0.1064, 0.1264], ["Mo", 0.4649, 0.7716, 0.0635], ["Se", 0.1321, 0.4396, 0.9992], ["Se", 0.132, 0.4392, 0.1264], ["Mo", 0.4657, 0.2733, 0.064], ["Se", 0.1337, 0.9402, 0.9989], ["Se", 0.1316, 0.9408, 0.1259], ["Mo", 0.6322, 0.6066, 0.0635], ["Se", 0.3003, 0.2734, 0.9994], ["Se", 0.2973, 0.2725, 0.127], ["Mo", 0.8003, 0.94, 0.0631], ["Se", 0.4652, 0.6049, 0.9999], ["Se", 0.4639, 0.6042, 0.1267], ["Mo", 0.6321, 0.109, 0.0643], ["Se", 0.2992, 0.7728, 0.9997], ["Se", 0.2987, 0.7723, 0.1268], ["Mo", 0.7997, 0.4407, 0.0633], ["Se", 0.4659, 0.1077, 0.0003], ["Se", 0.4643, 0.1063, 0.1278], ["Mo", 0.9661, 0.7738, 0.0624], ["Se", 0.6321, 0.4397, 0.0], ["Se", 0.6332, 0.4408, 0.1273], ["Mo", 0.9655, 0.2726, 0.0628], ["Se", 0.6332, 0.9431, 0.0016], ["Se", 0.6327, 0.94, 0.1266], ["O", 0.9287, 0.9597, 0.5623], ["Sn", 0.3443, 0.0416, 0.7475], ["O", 0.3779, 0.9411, 0.8876], ["O", 0.5871, 0.0857, 0.3734], ["Sn", 0.6379, 0.7536, 0.2991], ["O", 0.145, 0.067, 0.7328], ["Zr", 0.2268, 0.4534, 0.8151], ["Zr", 0.9768, 0.9515, 0.3761], ["O", 0.03, 0.8167, 0.327], ["O", 0.8535, 0.3841, 0.7344], ["O", 0.99, 0.2292, 0.5022], ["O", 0.0326, 0.9748, 0.4565], ["O", 0.1153, 0.8264, 0.5356], ["O", 0.2724, 0.6867, 0.3736], ["Sn", 0.8994, 0.4227, 0.401], ["Sn", 0.1785, 0.2386, 0.2914], ["Sn", 0.8216, 0.2433, 0.5286], ["O", 0.6181, 0.4036, 0.7589], ["Sn", 0.4457, 0.489, 0.57], ["O", 0.6417, 0.5685, 0.5941], ["O", 0.8643, 0.5301, 0.4531], ["O", 0.144, 0.5488, 0.7577], ["O", 0.8694, 0.1641, 0.7733], ["O", 0.0301, 0.2041, 0.2436], ["Sn", 0.9288, 0.2606, 0.7036], ["Sn", 0.8004, 0.7686, 0.5833], ["Sn", 0.6511, 0.2929, 0.7085], ["O", 0.2417, 0.1078, 0.2791], ["O", 0.6368, 0.2224, 0.5438], ["O", 0.2072, 0.8682, 0.2259], ["Sn", 0.8466, 0.6502, 0.3349], ["O", 0.6408, 0.9035, 0.7116], ["Sn", 0.6875, 0.4194, 0.5703], ["O", 0.7587, 0.2253, 0.2523], ["O", 0.7233, 0.412, 0.3534], ["O", 0.9693, 0.8051, 0.6346], ["O", 0.5266, 0.6046, 0.5037], ["O", 0.0832, 0.4458, 0.4147], ["O", 0.8839, 0.589, 0.8349], ["O", 0.9815, 0.5814, 0.35], ["Sn", 0.1517, 0.4091, 0.4814], ["Sn", 0.2016, 0.7265, 0.7182], ["O", 0.5067, 0.23, 0.3028], ["O", 0.5521, 0.1267, 0.7605], ["O", 0.699, 0.3841, 0.6429], ["O", 0.4642, 0.6634, 0.3418], ["Sn", 0.3768, 0.764, 0.6067], ["Sn", 0.9571, 0.3166, 0.271], ["O", 0.1147, 0.7543, 0.4443], ["Sn", 0.5717, 0.8048, 0.504], ["O", 0.7238, 0.1575, 0.6882], ["Sn", 0.6761, 0.2248, 0.3174], ["O", 0.7489, 0.8094, 0.4825], ["O", 0.4361, 0.1938, 0.6943], ["O", 0.2848, 0.4159, 0.425], ["O", 0.0009, 0.9117, 0.837], ["O", 0.5584, 0.5055, 0.4108], ["O", 0.6607, 0.5777, 0.3036], ["Sn", 0.714, 0.0673, 0.4214], ["O", 0.1277, 0.5452, 0.5177], ["O", 0.0944, 0.3899, 0.6693], ["O", 0.6086, 0.7387, 0.2253], ["O", 0.4178, 0.4967, 0.8332], ["O", 0.297, 0.412, 0.7469], ["O", 0.3414, 0.371, 0.6366], ["O", 0.5211, 0.9423, 0.6267], ["O", 0.3838, 0.9862, 0.4761], ["O", 0.1371, 0.2515, 0.8331], ["O", 0.1509, 0.0589, 0.6281], ["O", 0.3467, 0.0409, 0.5912], ["Sn", 0.4096, 0.3553, 0.4581], ["Sn", 0.5096, 0.4854, 0.7729], ["O", 0.5548, 0.8695, 0.4282], ["O", 0.7744, 0.8381, 0.6521], ["O", 0.1416, 0.4011, 0.3088], ["Sn", 0.1605, 0.8813, 0.6107], ["O", 0.6518, 0.8283, 0.5753], ["Sn", 0.9659, 0.5123, 0.7894], ["Sn", 0.2953, 0.4926, 0.6794], ["Sn", 0.534, 0.4045, 0.3442], ["O", 0.2933, 0.379, 0.5194], ["Sn", 0.2749, 0.5082, 0.3613], ["O", 0.8347, 0.7177, 0.4035], ["O", 0.6926, 0.6716, 0.7877], ["Sn", 0.6722, 0.0461, 0.7617], ["O", 0.2717, 0.63, 0.8483], ["O", 0.8264, 0.8388, 0.3216], ["O", 0.3347, 0.9129, 0.3335], ["O", 0.0058, 0.394, 0.8357], ["Sn", 0.3426, 0.1993, 0.6326], ["O", 0.6189, 0.9162, 0.3139], ["Sn", 0.4628, 0.8466, 0.3599], ["O", 0.307, 0.1006, 0.8133], ["O", 0.34, 0.6895, 0.6875], ["O", 0.3676, 0.5852, 0.6072], ["O", 0.8704, 0.4384, 0.5493], ["Sn", 0.9948, 0.9726, 0.6788], ["Zr", 0.7125, 0.9905, 0.6318], ["Sn", 0.6863, 0.7617, 0.7207], ["O", 0.1888, 0.9719, 0.3913], ["O", 0.7242, 0.0319, 0.4985], ["O", 0.8405, 0.6511, 0.5322], ["O", 0.8202, 0.1577, 0.5924], ["Sn", 0.902, 0.0124, 0.494], ["O", 0.4036, 0.7846, 0.5313], ["O", 0.5212, 0.5881, 0.7067], ["Sn", 0.4469, 0.1316, 0.5271], ["Zr", 0.7183, 0.617, 0.4636], ["Sn", 0.9014, 0.7452, 0.7963], ["O", 0.0089, 0.4899, 0.2381], ["O", 0.4669, 0.3031, 0.5742], ["O", 0.5876, 0.9087, 0.8152], ["O", 0.865, 0.2797, 0.3457], ["O", 0.0849, 0.1325, 0.3524], ["O", 0.5164, 0.7833, 0.9007], ["O", 0.8866, 0.8536, 0.738], ["O", 0.3086, 0.1637, 0.4903], ["O", 0.0199, 0.6914, 0.7489], ["Sn", 0.193, 0.9494, 0.4704], ["Sn", 0.0075, 0.6233, 0.5085], ["Sn", 0.1476, 0.7656, 0.3683], ["O", 0.5943, 0.4159, 0.4959], ["O", 0.1877, 0.7243, 0.6216], ["O", 0.915, 0.09, 0.6744], ["O", 0.2405, 0.9089, 0.6894], ["Sn", 0.3987, 0.8205, 0.8405], ["O", 0.4135, 0.2461, 0.3927], ["O", 0.3191, 0.8583, 0.7752], ["Sn", 0.1286, 0.0899, 0.808], ["O", 0.7915, 0.2582, 0.4489], ["O", 0.8622, 0.0278, 0.4149], ["O", 0.3591, 0.3943, 0.3196], ["Sn", 0.3329, 0.0911, 0.3407], ["H", 0.6283, 0.8263, 0.2126], ["H", 0.204, 0.9464, 0.239], ["H", 0.2832, 0.8714, 0.2432], ["H", 0.934, 0.4848, 0.219], ["H", 0.9492, 0.2987, 0.8265], ["H", 0.5988, 0.8106, 0.8814], ["H", 0.3553, 0.0011, 0.8692], ["H", 0.5445, 0.8501, 0.9282]]}, "definitions": "The barrier for holes is the channel's valence edge less the insulator's, and that for electrons is the insulator's conduction edge less the channel's. By our own rule, the glass's valence edge passes over one filled level for every 20 anions, which in oxides usually puts it 0.2 to 0.7 eV under the highest, and with nitrogen can put it further. Its conduction edge passes over up to as many empty levels that are spread over fewer than ten atoms.", "run_times": ["r²SCAN and HSE06 on the channel in our DFT code, 2 runs (3 to 12 atoms): 10 to 58 s each on 16 vCPUs (AMD EPYC).", "melt, quench and vibrations of the glass with PET-MAD, 6 runs (111 atoms): 1,731 to 2,697 s each on 4 vCPUs (AMD EPYC).", "r²SCAN relaxation of the glass in our DFT code, 6 runs (111 atoms): 116 to 517 s each on 16 vCPUs (AMD EPYC, Intel Xeon).", "levels of the glass in our DFT code, once with HSE06 and twice with dielectric-dependent PBE0, 6 runs (111 atoms): 345 to 764 s each on 16 vCPUs (AMD EPYC, Intel Xeon).", "melt and quench of the film with PET-MAD, 16 runs (141 atoms): 1,997 to 3,163 s each on 4 vCPUs (AMD EPYC).", "relaxation of the sheet on the film with PET-MAD and D3, 16 runs (177 atoms): 268 to 805 s each on 4 vCPUs (AMD EPYC, Intel Xeon).", "r²SCAN+rVV10 relaxation of the stack in our DFT code, 16 runs (177 atoms): 80 to 367 s each on 16 vCPUs (AMD EPYC, Intel Xeon)."]}